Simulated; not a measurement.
{"guest": "I", "face": "Al₃Ti(110)", "about": "I in place of Al, from the face inwards. That bears on whether it gathers at the face of a growing film of Al3Ti, or is buried in it. The face was cut from the crystal with a = 3.83, c = 8.61 Å, with Al outermost.", "method": "Plane-wave PAW DFT in VASP 6.6.1, with its usual datasets at 450 eV. rev-vdW-DF2 made the structures, from the proposals of the learned potential PET-MAD. RPBE, BEEF-vdW and r²SCAN+rVV10 are single points on those, with all lengths scaled to each one's own lattice. The face is an ideal one, in a small cell with no other defect, and energies are electronic unless they say otherwise. The slab is Al42Ti12, 10.8 Å thick with its lowest 18 atoms held, in a cell of 0.70 nm² by 24.3 Å. Its k-mesh is 3×3 for structures and 4×4 shifted for energies, which are extrapolated from a Gaussian smearing of 0.2 eV, and have a dipole correction. The slab's runs have no spin, and each state was tested for a magnet from one start in rev-vdW-DF2. Against rev-vdW-DF2's, lengths are +1.0% in RPBE, +0.1% in BEEF-vdW, -0.4% in r²SCAN+rVV10. The guest is counted from HI less ½ H2, in the gas, and the atom that it replaces from solid Al, which needn't be in equilibrium with this compound.", "search": "One Al atom was replaced in each of 4 of its planes, which belong to 2 unlike sublattices. Energies are compared within each. At each site, PET-MAD relaxed 32 starts up to 1.5 Å off the site, and DFT the lowest one or two that stayed within 2.4 Å of it and left the other atoms on theirs. Any structure in which whole planes of the film had slid was set aside, even if lower, since these values are for the unfaulted film. The guest may be lower between the atoms, on top of the face, or where a neighbour has filled the site, none of which is sought here, and nor is any barrier.", "known_errors": ["Our check against measurements, mostly quoted ones, had only lone atoms in pure metals, with no halogen and only two on a lattice site. It added the interstitials' zero-point energies. For the deepest H's energy against the enthalpy of solution in the bulk, in 14 cases (H), rev-vdW-DF2 was off by a mean 0.11 eV (24% of their mean size), and by 21% in the changes between them, which met our mark. The first figure is 42% in RPBE, 52% in BEEF-vdW and 23% in r²SCAN+rVV10. For the face's state against the deepest, beside the enthalpy of segregation, in 15 cases (C, S, Si and H), rev-vdW-DF2 was off by a mean 0.29 eV (23% of their mean size), and by 56% in the changes between them, which missed our mark. The first figure is 25% in RPBE, 25% in BEEF-vdW and 30% in r²SCAN+rVV10. Those on a lattice site were off by 0.70 eV (50%) and 0.75 eV (79%), against measurements that we had marked beforehand as weak.", "In random samples, the differences between a case's states and tops moved by a mean 0.01 eV (1% of their mean size) and at most 0.10 eV, in 174 cases, with two more k-points each way in rev-vdW-DF2. Lone atoms' formation energies then moved by a mean 0.01 eV (1% of their mean size) and at most 0.14 eV, in 171 cases. The Bader charges' grid wasn't tested.", "Our DFT code, a second code with its own datasets, differed on the energies between states and tops by a mean 0.02 eV (1% of their mean size) and at most 0.14 eV, in 122 cases, and in r²SCAN+rVV10 by a mean 0.02 eV (1% of their mean size) and at most 0.15 eV, in 122 cases. It didn't repeat the formation energies.", "On lattice sites, a larger slab moved those differences in rev-vdW-DF2 by a mean 0.11 eV (13% of their mean size) and at most 0.53 eV, in 18 cases, and the formation energies by a mean 0.09 eV (5% of their mean size) and at most 0.59 eV, in 20 cases.", "Between the atoms, a larger slab moved those differences in rev-vdW-DF2 by a mean 0.08 eV (4% of their mean size) and at most 0.37 eV, in 9 cases, and the formation energies by a mean 0.05 eV (4% of their mean size) and at most 0.20 eV, in 9 cases.", "With three times the starts, on the same potential, 1 of 119 states and 1 of 15 tops were new or over 0.05 eV lower."], "sites": [{"site_under_the_outermost_atoms_Å": 0.0, "sublattice": "A", "the_guest_lies": "beside or over the vacancy, rather than in it", "formation_energy_eV": {"rev-vdW-DF2": -0.69, "RPBE": -0.22, "BEEF-vdW": -0.54, "r²SCAN+rVV10": -0.56, "range": "0.47 eV, 94% of their mean size", "signs": "agree"}, "energy_over_that_at_5.4_Å_eV": {"rev-vdW-DF2": -2.34, "RPBE": -2.71, "BEEF-vdW": -2.72, "r²SCAN+rVV10": -2.64, "range": "0.38 eV, 15% of their mean size", "signs": "agree"}, "in_rev-vdW-DF2": {"move_off_the_site_Å": 2.06, "height_over_the_clean_face's_outermost_atoms_Å": 1.53, "nearest_neighbours_Å": {"Al": [2.61], "Ti": [3.03]}, "bader_charge_e": -0.69, "largest_move_of_a_film_atom_Å": 0.22, "it_and_its_neighbours_Å": "I 0.00 0.00 1.53; Al -2.11 0.04 0.00; Ti 0.28 -1.30 -1.19"}}, {"site_under_the_outermost_atoms_Å": 1.1, "sublattice": "B", "the_guest_lies": "beside or over the vacancy, rather than in it", "formation_energy_eV": {"rev-vdW-DF2": 0.32, "RPBE": 0.91, "BEEF-vdW": 0.64, "r²SCAN+rVV10": 0.56, "range": "0.59 eV, 97% of their mean size", "signs": "agree"}, "energy_over_that_at_4.0_Å_eV": {"rev-vdW-DF2": -1.73, "RPBE": -1.93, "BEEF-vdW": -1.92, "r²SCAN+rVV10": -1.93, "range": "0.20 eV, 11% of their mean size", "signs": "agree"}, "in_rev-vdW-DF2": {"move_off_the_site_Å": 1.7, "height_over_the_clean_face's_outermost_atoms_Å": 0.59, "nearest_neighbours_Å": {"Al": [2.91, 2.91, 2.91, 2.91], "Ti": [3.11, 3.11]}, "bader_charge_e": -0.83, "largest_move_of_a_film_atom_Å": 0.33, "it_and_its_neighbours_Å": "I 0.00 0.00 0.59; Al -2.41 1.52 0.01; Al -0.09 -2.85 0.01; Al 0.09 2.85 0.02; Al 2.41 -1.52 0.02; Ti -2.28 -1.21 -1.15; Ti 2.28 1.21 -1.15"}}, {"site_under_the_outermost_atoms_Å": 4.0, "sublattice": "B", "the_guest_lies": "in the site", "formation_energy_eV": {"rev-vdW-DF2": 2.04, "RPBE": 2.84, "BEEF-vdW": 2.56, "r²SCAN+rVV10": 2.49, "range": "0.80 eV, 32% of their mean size", "signs": "agree"}, "in_rev-vdW-DF2": {"move_off_the_site_Å": 0.04, "height_over_the_clean_face's_outermost_atoms_Å": -3.92, "nearest_neighbours_Å": {"Ti": [2.68, 2.68, 2.69, 2.69], "Al": [3.0, 3.0, 3.0, 3.0, 3.03, 3.03, 3.03, 3.03]}, "bader_charge_e": -1.12, "largest_move_of_a_film_atom_Å": 0.17, "it_and_its_neighbours_Å": "I 0.00 0.00 -3.92; Ti 2.37 1.25 -3.99; Ti -2.36 -1.25 -3.99; Ti 0.00 0.00 -1.24; Ti 0.00 0.00 -6.61; Al -0.14 -2.68 -2.58; Al 0.14 2.68 -2.58; Al -2.29 1.39 -2.58; Al 2.29 -1.39 -2.58; Al 0.16 2.65 -5.38; Al -2.29 1.36 -5.38; Al 2.29 -1.36 -5.38; Al -0.16 -2.66 -5.38"}}, {"site_under_the_outermost_atoms_Å": 5.4, "sublattice": "A", "the_guest_lies": "in the site", "formation_energy_eV": {"rev-vdW-DF2": 1.66, "RPBE": 2.49, "BEEF-vdW": 2.17, "r²SCAN+rVV10": 2.07, "range": "0.83 eV, 40% of their mean size", "signs": "agree"}, "in_rev-vdW-DF2": {"move_off_the_site_Å": 0.1, "height_over_the_clean_face's_outermost_atoms_Å": -5.25, "nearest_neighbours_Å": {"Ti": [2.8, 2.8, 2.84, 2.84], "Al": [2.83, 2.86, 2.86, 2.89, 3.07, 3.07, 3.1, 3.1]}, "bader_charge_e": -1.18, "largest_move_of_a_film_atom_Å": 0.29, "it_and_its_neighbours_Å": "I 0.00 0.00 -5.25; Ti 0.18 2.50 -3.99; Ti -0.18 -2.50 -3.99; Al 0.00 0.00 -8.08; Ti 2.17 -1.26 -6.60; Ti -2.17 1.26 -6.60; Al 2.53 1.34 -5.33; Al -2.53 -1.34 -5.33; Al 0.00 0.00 -2.37; Al 2.34 -1.40 -3.85; Al -2.34 1.40 -3.85; Al 0.16 2.70 -6.76; Al -0.16 -2.71 -6.76"}}], "run_times": ["rev-vdW-DF2 single points on a crystal at several volumes in VASP, 2 runs (1 to 4 atoms): 364 to 546 s each on 16 vCPUs (AMD EPYC).", "RPBE single points on a crystal at several volumes in VASP, 2 runs (1 to 4 atoms): 19 to 60 s each on 16 vCPUs (AMD EPYC).", "BEEF-vdW single points on a crystal at several volumes in VASP, 2 runs (1 to 4 atoms): 347 to 553 s each on 16 vCPUs (AMD EPYC).", "r²SCAN+rVV10 single points on a crystal at several volumes in VASP, 2 runs (1 to 4 atoms): 100 to 242 s each on 16 vCPUs (AMD EPYC).", "a search with the learned potential PET-MAD, 5 runs (54 atoms): 29 to 97 s each on 16 vCPUs (AMD EPYC, Intel Xeon).", "rev-vdW-DF2 relaxation of a slab in VASP, with the learned potential PET-MAD choosing the steps, 7 runs (54 atoms): 405 to 758 s each on 16 vCPUs (AMD EPYC, Intel Xeon).", "rev-vdW-DF2 single point on a slab in VASP, with Bader's charges by critic2, 6 runs (54 atoms): 566 to 1,204 s each on 16 vCPUs (AMD EPYC, Intel Xeon).", "RPBE, BEEF-vdW and r²SCAN+rVV10 single points on a slab in VASP, 5 runs (54 atoms): 2,005 to 3,156 s each on 16 vCPUs (AMD EPYC, Intel Xeon).", "rev-vdW-DF2 test for spin in VASP, 5 runs (54 atoms): 881 to 2,603 s each on 16 vCPUs (AMD EPYC).", "rev-vdW-DF2 relaxation of a molecule, and its single points in four functionals, in VASP, 2 runs (2 atoms): 132 to 291 s each on 16 vCPUs (AMD EPYC, Intel Xeon)."]}